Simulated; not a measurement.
{"formula": "HoNi2Si2", "space_group": "I4/mmm", "property": "Bader charges", "method": {"name": "r²SCAN, with Bader's analysis of the density", "program": "our DFT code", "known_error": "In our tests on ten compounds of lanthanides with 4f in the core, our DFT code's charge on the lanthanide was 0.03 to 0.08 e higher than VASP's, and no other element's differed by more."}, "notes": ["A Bader charge is not an oxidation state: in a salt it's usually smaller, and in an alloy it also counts how the atoms share the space.", "Our own script averages the atoms' charges, and gives any maximum of the density on a bond between two like atoms of a non-metal or metalloid to those atoms.", "Electrons between the atoms, as in an electride, count as an atom's unless the density has a maximum there.", "The remaining notes are on the crystal's structure and ground state.", "Ho is calculated as trivalent, with its 4f electrons held in the core, so their moment and levels are left out. Its PAW file is pslibrary's, regenerated with an added f projector that was set by agreement with VASP."], "structure": {"cell": {"a": 3.929, "c": 9.461}, "sites": [["Ho", "2a", 0, 0, 0], ["Ni", "4d", 0, 0.5, 0.25], ["Si", "4e", 0, 0, 0.3728]], "relaxed_in": "r²SCAN", "starting_structure": "a calculated one from the Materials Project"}, "values": {"mean_charges_e": {"Ho": 1.65, "Ni": -0.61, "Si": -0.21}, "mean_basin_volumes_Å3": {"Ho": 15.0, "Ni": 13.7, "Si": 15.3}}, "ground_state": {"method": "r²SCAN", "program": "our DFT code", "energy_above_hull_meV_per_atom": 0, "magnetic_order_without_4f_moments": "none"}, "run_times": {"this_property": ["Our DFT code, r²SCAN single point with Bader charges (5 atoms, 1,200 k-points): 37 s on 4 vCPUs (Intel Xeon)."]}}